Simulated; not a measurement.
{"formula": "Na4Zr2TiO4(CO3)4", "space_group": "C2/c", "property": "electric field gradients and quadrupole couplings", "method": {"name": "r²SCAN", "program": "dft", "known_error": "In our tests on 74 crystals, 83 quadrupole couplings of various elements lay typically 10% from the measured ones, and within 25% four times in five, though small ones can be far off."}, "notes": ["The gradients are for atoms at rest. Vzz is the tensor's principal value of largest size. A coupling is the size of eQVzz/h, for the isotope's tabulated quadrupole moment Q (Stone, IAEA, INDC(NDS)-0833, 2021). A site's number counts its element's sites in the structure's order.", "The remaining notes are on the crystal's structure and ground state.", "In a wide-gap oxide of Ti, V, Nb, Ta, Mo or W, the gap in r²SCAN is typically 0 to 15% below the measured edge of absorption, by our tests."], "caution": "Some of these results are doubtful; see the notes after them.", "structure": {"cell": {"a": 10.206, "b": 6.632, "c": 17.799, "beta": 94.19}, "sites": [["Na", "8f", 0.0987, 0.0459, 0.0816], ["Na", "8f", 0.1285, 0.4266, 0.5675], ["Zr", "8f", 0.1919, 0.2949, 0.2481], ["Ti", "4e", 0, 0.79, 0.25], ["C", "8f", 0.0954, 0.3228, 0.385], ["C", "8f", 0.1505, 0.1611, 0.9002], ["O", "8f", 0.0209, 0.2906, 0.3229], ["O", "8f", 0.0383, 0.2108, 0.8655], ["O", "8f", 0.0497, 0.3481, 0.4471], ["O", "8f", 0.1355, -0.0134, 0.2401], ["O", "8f", 0.1364, 0.3968, 0.7361], ["O", "8f", 0.1548, 0.073, 0.9622], ["O", "8f", 0.2204, 0.3208, 0.3739], ["O", "8f", 0.2407, 0.2989, 0.1316]], "relaxed_in": "r²SCAN", "starting_structure": "a measured one from the Crystallography Open Database"}, "values": {"sites": {"Na1": {"Vzz_1e21_V_per_m2": -0.76, "asymmetry": 0.86, "Vzz_axis": "at 30° to its shortest bond (to O)", "isotope": "23Na", "quadrupole_coupling_size_MHz": 1.9, "highest_NQR_line_MHz": 1.06}, "Na2": {"Vzz_1e21_V_per_m2": -0.63, "asymmetry": 0.97, "Vzz_axis": "at 35° to its shortest bond (to O)", "isotope": "23Na", "quadrupole_coupling_size_MHz": 1.58, "highest_NQR_line_MHz": 0.905}, "Zr": {"Vzz_1e21_V_per_m2": -10.4, "asymmetry": 0.87, "isotope": "91Zr", "quadrupole_coupling_size_MHz": 44.4, "highest_NQR_line_MHz": 12.0}, "Ti": {"Vzz_1e21_V_per_m2": 8.75, "asymmetry": 0.38, "isotope": "49Ti", "quadrupole_coupling_size_MHz": 52.3, "highest_NQR_line_MHz": 11.0}, "C1": {"Vzz_1e21_V_per_m2": 2.76, "asymmetry": 0.47}, "C2": {"Vzz_1e21_V_per_m2": 2.8, "asymmetry": 0.54}, "O1": {"Vzz_1e21_V_per_m2": 11.9, "asymmetry": 0.25, "isotope": "17O", "quadrupole_coupling_size_MHz": 7.37, "highest_NQR_line_MHz": 2.18}, "O2": {"Vzz_1e21_V_per_m2": 12.3, "asymmetry": 0.66, "isotope": "17O", "quadrupole_coupling_size_MHz": 7.61, "highest_NQR_line_MHz": 2.13}, "O3": {"Vzz_1e21_V_per_m2": -12.2, "asymmetry": 0.75, "isotope": "17O", "quadrupole_coupling_size_MHz": 7.58, "highest_NQR_line_MHz": 2.09}, "O4": {"Vzz_1e21_V_per_m2": 1.46, "asymmetry": 0.55, "isotope": "17O", "quadrupole_coupling_size_MHz": 0.905, "highest_NQR_line_MHz": 0.258}, "O5": {"Vzz_1e21_V_per_m2": 1.27, "asymmetry": 0.9, "isotope": "17O", "quadrupole_coupling_size_MHz": 0.787, "highest_NQR_line_MHz": 0.211}, "O6": {"Vzz_1e21_V_per_m2": -12.7, "asymmetry": 0.7, "isotope": "17O", "quadrupole_coupling_size_MHz": 7.88, "highest_NQR_line_MHz": 2.19}, "O7": {"Vzz_1e21_V_per_m2": 11.3, "asymmetry": 0.45, "isotope": "17O", "quadrupole_coupling_size_MHz": 7.0, "highest_NQR_line_MHz": 2.02}, "O8": {"Vzz_1e21_V_per_m2": 13.1, "asymmetry": 0.67, "isotope": "17O", "quadrupole_coupling_size_MHz": 8.12, "highest_NQR_line_MHz": 2.27}}}, "ground_state": {"method": "r²SCAN", "program": "dft", "energy_above_hull_meV_per_atom": 0, "magnetic_order": "none"}, "notes_on_the_results": {"notes": ["Where the asymmetry is near 1, Vzz's sign and axis say little."]}, "run_times": {"this_property": ["r²SCAN single point with electric field gradients (54 atoms, 72 k-points): 29 s on 16 vCPUs (AMD EPYC)."]}}